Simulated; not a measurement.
{"formula": "ThZnPN", "space_group": "R-3m", "property": "band gap", "method": {"name": "HSE06, without phonons or spin–orbit coupling, but for the values that name the coupling", "program": "dft", "known_error": "In our tests on 150 semiconductors to which it gave 1 to 4 eV, HSE06 missed the measured gap by 0.3 eV on average, and was up to about 1 eV too narrow in ionic ones."}, "notes": ["The change that spin–orbit coupling makes to the gap is from HSE06 made self-consistent with it.", "In our tests on 16 gaps under 4 eV, HSE06 with the coupling was 0.2 eV narrower than measured on average, and it can be 1 eV narrower in an ionic crystal.", "Coordinates of k are in the reciprocal axes of the conventional cell."], "structure": {"cell": {"a": 4.008, "c": 31.432}, "sites": [["Th", "6c", 0, 0, 0.1199], ["Zn", "6c", 0, 0, 0.3039], ["P", "6c", 0, 0, 0.3846], ["N", "6c", 0, 0, 0.1954]], "relaxed_in": "r²SCAN", "starting_structure": "a calculated one from the Alexandria database"}, "values": {"band_gap_eV": 1.81, "gap_type": "indirect", "valence_top_at": "zone-boundary point k = (0, 0, 1.5)", "conduction_bottom_at": "Γ", "least_direct_gap_eV": 1.88, "least_direct_gap_at": "zone-boundary point k = (0, 0, 1.5)", "band_gap_with_spin_orbit_eV": 1.76, "least_direct_gap_with_spin_orbit_eV": 1.83}, "ground_state": {"method": "r²SCAN", "program": "dft", "energy_above_hull_meV_per_atom": 0, "band_gap_eV": 1.34, "band_gap_with_spin_orbit_eV": 1.31, "magnetic_order": "none"}, "notes_on_the_results": {"notes": ["At their nearest, the two edges' k-points lie 0.30 Å⁻¹ apart."]}, "run_times": {"this_property": ["HSE06 single point with band energies (8 atoms, 98 k-points, bands at 3 k-points): 12 s on 16 vCPUs (AMD EPYC).", "HSE06 single point (8 atoms, 32 k-points): 11 s on 16 vCPUs (Intel Xeon).", "HSE06+SOC single point (8 atoms, 32 k-points): 52 s on 16 vCPUs (Intel Xeon).", "Together these used 20 vCPU-minutes."]}}